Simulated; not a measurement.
{"defect": "a dangling bond on O, backed by one Si", "passivant": "H", "place": "3.7 Å into the amorphous SiO₂ from interface 1, Si(001) under SiO₂", "stack": "SiO₂ on Si(001)", "series": ["one dangling bond's passivants (at H141, a dangling bond on O, backed by one Si) in a stack of SiO₂ on Si(001), by the passivant", "H on the dangling bonds in a stack of SiO₂ on Si(001)"], "model": "The clean cell has 258 atoms and is 12.2 × 12.2 Å in the plane. It repeats 18 Å of Si and 12 Å of amorphous SiO₂, with no vacuum. In the plane the Si has r²SCAN's lattice constant (a = 5.444 Å). The film is one small, fully bonded network of about 2.3 g/cm³, which stands in for the glass. The channel's atoms with one, two and three bonds to O number 2, 6 and 2 at interface 1, and 4, 5 and 2 at interface 2. The cell is one of 48 networks that were annealed by switching bonds under a model of springs, with six H atoms on chosen sorts of site. The learned potential PET-MAD relaxed the lowest, and r²SCAN chose among eight for a low energy, a clean gap, a small field in the channel and a usual density. The cell was aged until 47 anneals and pushes with PET-MAD proposed nothing that r²SCAN put 0.01 eV lower. r²SCAN then relaxed its atoms and its period. A real interface has many local structures, and this is only one.", "method": "Plane-wave PAW DFT in our DFT code, with waves that fade out about a cutoff of 510 eV and end at 561, the one k-point (¼, ¼, ¼) and 0.01 eV of Gaussian smearing. The meta-GGA r²SCAN and the screened hybrid HSE06 each relaxed all the atoms, at a fixed lattice. The learned potential PET-MAD, which knows no charge, relaxed 10 starts of the bare defect and 13 with the passivant, and proposed their forms. Rough neutral single points, and then the relaxed states' orbitals, suggested which charges could be stable with the Fermi level between about -1.6 and 2.7 eV on HSE06's scale below. No charge past ±4 was tried, nor past ±2 in a cell that differs from the clean one only by an O atom or an added H. r²SCAN relaxed the likeliest forms, and any that were built by rule, with the charge 0 or −1 when bare and 0 with the passivant. In each charge that the passivated one held, it also relaxed any new form among the lowest two that another learned potential found from those forms and 32 or more distortions. For the bare neutral, HSE06 also had three starts with the O pushed 0.45 Å aside. HSE06 relaxed the lowest of them, and further starts. Each charge's lowest state was then solved again with a free spin and a search for lower electronic states. A charge counts only if it stays at the defect, and its periodic images are removed by this study's own solution of Komsa and Pasquarello's model for layered dielectrics. The single points are only of the charges that HSE06 holds. So small a cell can't show a shallow level. A layer's band edges are calculated apart, in the same functional on a k-mesh, and lined up by the potential at its inner atoms. They are the bulk material's, and lack a thin layer's confinement, though a monolayer's are those of the lone sheet. A crystal's have r²SCAN's shift from spin–orbit coupling, which nothing else has, and a glass's lie in the tails of its bands. No energy has vibrations or temperature.", "known_errors": "Against 10 measured activation energies of H₂'s reaction with dangling bonds and of the H's loss, with zero-point terms, HSE06 was 0.35 eV off on average (16% of their size). That missed our marks, but beat predicting no change between like cases. The others' mean misses were: HISS 0.36 eV (17%), r²SCAN 0.39 eV (18%). At the Si and Ge of a channel, its barriers counted from H₂ in the gas were on average 0.33 eV too low (21%), and its energies to free an H atom 0.48 eV too high (18%). Some of the measured barriers count from H₂ dissolved in the oxide, which could move that first error by 0.1 eV (6%) either way. Those are all in Si, SiGe, SiC or SiO₂, and no other material's, passivant's or step's energy was checked. r²SCAN's anharmonic X–H stretches were on average 2.6% from 12 measured ones, some of them on free surfaces. That failed our check, as it did no better between like cases than predicting no change. Against 10 measured levels of dangling bonds at Si and SiC under SiO₂, HSE06 was 0.58 eV off on average (28% of the gap). That failed our check, as it did no better between like cases than predicting no change. On Si its +1/0 levels were on average 0.31 eV too low (28%), and its 0/−1 levels 0.13 eV too high (12%). On SiC those of a C adatom over a second-layer C, which may not be the measured centre, were 2.01 eV too high (62%). Against 46 measured levels of main-group defects in bulk crystals, placed in the middle of such stacks' channels, HSE06 gave a value for 43, and was 0.13 eV off on average (7% of the gap). That missed our marks, but beat predicting no change between like cases. Against 24 measured levels of transition metals placed likewise, HSE06 was 0.18 eV off on average (13% of the gap). That passed our check. Against 9 measured levels in insulators, which are less surely assigned, HSE06 gave a value for 7, and was 0.54 eV off on average (8% of the insulator's calculated gap), mostly too low. That missed our marks, but beat predicting no change between like cases. Against 36 measured valence offsets at insulators, HSE06 was 0.73 eV off on average (36% of their size), mostly too low. That missed our marks, but beat predicting no change between like cases. HSE06's isotropic hyperfine couplings were a median of 22% from 9 measured ones. That missed our marks, but beat predicting no change between like cases. This stack's HSE06 barrier for holes from Si into amorphous SiO₂, as a mean over its interfaces, is 0.74 eV (17%) under the median of 4 laboratories' measurements. This stack's HSE06 barrier for electrons from the valence edge of Si into amorphous SiO₂, as a mean over its interfaces, is 0.49 eV (12%) under the median of 2 laboratories' measurements. A 4×4 k-mesh moved r²SCAN's formation energies of seven defects by up to 0.03 eV (about 1%) in a stack on Si that is 12 Å wide, and a Si vacancy's by 0.18 eV (about 5%) in one of 11 Å. The search for forms had one round unless the method says two, and it can miss a lower one, above all in a glass. After one round, a harder search put some charge over 0.1 eV lower in r²SCAN in 18 of 70 random defects, by 0.55 eV on average (19% of those formation energies) and up to 1.3. After two, a third round did so in 8 of 50 others, by 0.47 eV on average (23% of those formation energies) and up to 1.0. A state with fewer than two unpaired electrons had our DFT code's light search for lower electronic states, and its standard one lowered none of 180 such states. In 139 defects, VASP's r²SCAN levels on the same structures differed by 0.02 eV on average (0.8% of the first layer's HSE06 gap). In 73 cases drawn at random, a wider search from another seed found a passivated form over 0.1 eV lower in r²SCAN for 21, by up to 3.44 eV (74% of its binding energy). In 69 cases, VASP's r²SCAN binding energy on the same structures differed by 0.03 eV on average (0.5%).", "notes": ["The passivated site is the clean stack's own, which was built round this H.", "In each charge the search preferred forms in which the passivant stays as a cap on that atom. One with other bonds can be lower.", "The lone interstitial: In HSE06's charge +1 it brings the new bond O223–H259. In HSE06's charge −1 it brings the new bonds O140–Si149 and H141–H259. In HSE06's charge −1 one of the stack's own H atoms has left its bond (O140–H141) to form H₂, which makes another defect. Its energy and levels include that reaction.", "Bare: The defect may have further levels in its own layer's wider gap, since a charge whose orbital lies in the bands of Si can't be kept on it here.", "Bare: At a level outside the gap of Si, one of the two charges would in time give its carrier to those bands. It stays at the defect here, since this thin cell's gap is wider or its own atoms hold it.", "With the passivant: No other charge was run, as no form had an orbital at the defect that could take one in that range. This cell can't show a shallow level.", "With the passivant: The defect may have further levels in its own layer's wider gap, since a charge whose orbital lies in the bands of Si can't be kept on it here.", "The interstitial H that some binding energies count from isn't at the named place in every charge. In HSE06 its charge +1 lies 5.7 Å into the amorphous SiO₂ and its charge −1 lies 5.5 Å into the amorphous SiO₂.", "Bare: In a separate study, in a cell of twice the area, charge 0 didn't stay at the defect or gave no result, so it may be bound only by the small cell."], "conventions": "Edges, levels and orbitals count from each functional's own valence edge of Si, where that layer comes nearest to the bare defect, though a lone interstitial inside that layer counts from the edge at its own place. A built-in field makes that edge vary with depth, which moves any energy that changes the charge. A binding energy is what it takes to remove the passivant, and a reaction energy is negative where passivation gives energy off. An energy at an edge or at mid-gap has the Fermi level there in Si, and each defect in its lowest held charge. Atoms keep their numbers in the clean stack, added ones follow those, and z runs across the layers. Each near atom is at its periodic image nearest the defect, so a bond may cross the cell's edge. An IAO charge is an atom's charge in our DFT code's intrinsic atomic orbitals.", "band_edges_eV": {"HSE06": {"Si": {"valence": 0.0, "conduction": 1.13}, "amorphous SiO₂": {"valence": -3.67, "conduction": 3.81}}, "HISS": {"Si": {"valence": 0.0, "conduction": 1.41}, "amorphous SiO₂": {"valence": -4.17, "conduction": 4.38}}, "TASK": {"Si": {"valence": 0.0, "conduction": 1.0}, "amorphous SiO₂": {"valence": -3.46, "conduction": 5.04}}, "r²SCAN": {"Si": {"valence": 0.0, "conduction": 0.76}, "amorphous SiO₂": {"valence": -3.08, "conduction": 3.29}}, "G₀W₀ from HSE06, in the bulk crystal, on HSE06's scale, with no like correction to the defect's levels": {"known_error": "G₀W₀'s edges aren't shown to be better than the hybrids'. It has no vertex terms or vibrations, its gap of Si is 1.41 eV, or 26% over the 1.12 measured at room temperature, and a start from r²SCAN made seven crystals' gaps 6 to 15% narrower.", "Si": {"valence": -0.55, "conduction": 0.86}}}, "binding_energy_eV": {"against a free H atom": {"with both in charge 0": {"HSE06": 5.43, "HISS": 5.47}, "at the valence edge": {"HSE06": 4.64, "HISS": 4.93, "r²SCAN": 4.3}, "at mid-gap": {"HSE06": 4.08, "HISS": 4.23, "r²SCAN": 3.92}, "at the conduction edge": {"HSE06": 3.51, "HISS": 3.53, "r²SCAN": 3.54}}, "against interstitial H, as found at one place 2.3 Å into the amorphous SiO₂": {"at the valence edge, where HSE06 gives that the charge +1": {"HSE06": 3.32, "r²SCAN": 3.24}, "at mid-gap, where HSE06 gives that the charge +1": {"HSE06": 3.32, "r²SCAN": 3.1}, "at the conduction edge, where HSE06 gives that the charge −1": {"HSE06": 2.49, "r²SCAN": 2.34}}}, "reaction_energy_at_mid-gap_eV": {"exchanging atoms with H₂ molecules": {"HSE06": -1.81, "HISS": -1.97, "r²SCAN": -1.59}}, "effect on the gap of Si": {"bare, it has the charge −1 across the gap, as a fixed charge or an ionised acceptor; with the passivant, it is neutral across the gap": ["HSE06", "HISS", "r²SCAN"]}, "lowest_held_charges_as_the_Fermi_level_rises_through_that_gap": {"bare": {"HSE06": ["−1"], "HISS": ["−1"], "TASK": ["−1"], "r²SCAN": ["−1"]}, "passivated": {"HSE06": ["0"], "HISS": ["0"], "r²SCAN": ["0"]}}, "charge_transition_levels_eV": {"bare": {"0/−1": {"HSE06": -0.79, "HISS": -0.53, "TASK": -0.93}}, "passivated": "No deep level was found."}, "agreement_of_the_functionals": {"spread_of_the_binding_energy_at_mid-gap": "0.31 eV, or 8% of HSE06's binding energy", "all_give_the_reaction_with_the_elements_one_sign": true, "all_give_one_effect_on_the_gap": true}, "bare_at_mid-gap_in_HSE06": [{"charge": "−1", "net_spin_moment_mu_B": 0, "atoms": [{"atom": "O140", "bonds_angstrom": {"Si165": 1.584, "Si149": 1.814}, "bond_angles_degrees": [138.7], "iao_charge": -0.94, "iao_charge_in_the_clean_stack": -0.85}], "new_bonds_angstrom": {"O140–Si149": 1.81}, "largest_move_of_a_host_atom_angstrom": {"within 5 Å": 1.25, "beyond": 0.64}, "included_correction_for_periodic_images_eV": 0.16}], "passivated_in_HSE06": [{"charge": "0", "net_spin_moment_mu_B": 0, "atoms": [{"atom": "O140", "bonds_angstrom": {"H141": 0.961, "Si165": 1.611}, "bond_angles_degrees": [115.1], "iao_charge": -0.85, "iao_charge_in_the_clean_stack": -0.85}, {"atom": "H141", "bonds_angstrom": {"O140": 0.961}, "iao_charge": 0.4, "iao_charge_in_the_clean_stack": 0.4}], "distances_across_the_defect_angstrom": {"O140–H141": 0.96}, "largest_move_of_a_host_atom_angstrom": {"within 5 Å": 0.01, "beyond": 0.0}, "included_correction_for_periodic_images_eV": 0.0, "near_atoms_angstrom": {"O140": [-0.35, 0.06, 0.32], "H141": [0.35, -0.06, -0.32], "Si165": [-1.52, -1.05, 0.26], "O251": [1.67, -1.29, -1.27], "O225": [-1.66, -1.67, -1.22], "O200": [-1.26, -2.3, 1.24], "O243": [-2.91, -0.34, 0.67], "O241": [2.15, 2.1, 0.32], "H139": [0.07, 3.0, -0.77], "O252": [2.99, -0.31, 0.81], "Si149": [2.65, -1.65, -0.01], "O183": [1.03, 0.41, -3.25], "O193": [1.95, -2.77, 0.91], "Si131": [2.1, -0.71, -2.75], "Si167": [3.18, 1.25, 1.21], "Si138": [1.4, 3.38, -0.32], "O212": [-0.91, -1.34, 3.64], "Si142": [-0.97, -2.69, 2.77], "O231": [3.49, 0.06, -2.44]}}], "hydrogen's_vibrations_in_r²SCAN": {"charge": "0", "stretches_with_only_that_bond's_atoms_moving_per_cm": [{"bond": "O140–H141", "length_angstrom": 0.963, "with_H": {"harmonic": 3777, "anharmonic_fundamental": 3592}, "with_D": {"harmonic": 2749, "anharmonic_fundamental": 2651}}], "harmonic_modes_of_its_H_with_all_other_atoms_held_per_cm": [429, 827, 3672], "their_zero_point_energy_eV": {"H": 0.305, "D": 0.216}}, "run_times": ["r²SCAN relaxation in our DFT code, 29 runs (257 to 259 atoms): 55 to 1,741 s each on 16 vCPUs (AMD EPYC, AMD EPYC 9755, Intel Xeon, Intel Xeon 6975P-C, Intel Xeon Platinum 8488C).", "search of the defect's forms with the learned potential PET-MAD, 4 runs (257 to 259 atoms): 249 to 494 s each on 16 vCPUs (AMD EPYC).", "r²SCAN single point with a search for lower states in our DFT code, 3 runs (257 to 258 atoms): 99 to 138 s each on 16 vCPUs (AMD EPYC).", "r²SCAN rough single points on the proposed forms in our DFT code, 9 runs (257 to 259 atoms): 21 to 226 s each on 16 vCPUs (AMD EPYC, Intel Xeon).", "HSE06 relaxation in our DFT code, 8 runs (257 to 259 atoms): 17 to 125 s each on one H100.", "HSE06 single point with a search for lower states in our DFT code, 3 runs (257 to 258 atoms): 33 to 36 s each on one H200.", "HSE06 relaxation in our DFT code, 4 runs (257 to 258 atoms): 16 to 136 s each on one H200.", "HSE06 single point with a search for lower states in our DFT code, 4 runs (257 to 259 atoms): 34 to 68 s each on one H100.", "HISS single point with a search for lower states in our DFT code (257 atoms): 69 s on one H100.", "HISS single point with a search for lower states in our DFT code, 3 runs (257 to 258 atoms): 48 to 60 s each on one H200.", "TASK single point with a search for lower states in our DFT code (257 atoms): 35 s on one H100.", "TASK single point with a search for lower states in our DFT code (258 atoms): 103 s on 16 vCPUs (AMD EPYC).", "TASK single point with a search for lower states in our DFT code (257 atoms): 11 s on one H200.", "r²SCAN relaxation in our DFT code (258 atoms): 17 s on one H200.", "relaxations with a learned potential, and not DFT, 7 runs (258 to 259 atoms): 8 to 26 s each on one shared H100.", "r²SCAN displacements of hydrogen in our DFT code (258 atoms): 297 s on 16 vCPUs (AMD EPYC).", "r²SCAN relaxation in our DFT code, 8 runs (258 to 259 atoms): 12 to 31 s each on one H100.", "r²SCAN single point with a search for lower states in our DFT code, 4 runs (259 atoms): 11 to 14 s each on one H100."]}